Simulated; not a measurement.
{"film": "amorphous GeO₂", "guest": "Na", "method": "Plane-wave PAW DFT in our DFT code, at Γ, in fixed periodic cells with one added atom of the guest. Many starts were proposed by a learned potential, and r²SCAN found every structure here, with a cutoff of 330 eV, coarse grids and a held total spin. Energies are single points at those structures, with a free spin and the program's search for lower electronic states, in r²SCAN, r²SCAN+rVV10 and PBEsol at 570 eV, and in HSE06 and DD-PBE0 at 510 eV. (The cutoffs are smooth, and the program's warnings quote their upper ends, 10% higher.) Another method may prefer another site, spin or path than r²SCAN's. DD-PBE0 is PBE0 with 1/ε∞ of exact exchange, here 0.4. A full shell with a wide gap was tested for a magnetic state only in r²SCAN. There is no spin–orbit coupling, and no thermal or zero-point term. A cell's highest filled and lowest empty Kohn–Sham levels are given where they lie at the guest, shifted for its images, which can put them outside the gap.", "cells": "The film is modelled by 6 periodic cells, with no surface, which were chosen from 11 for a low energy and a wide gap. First the learned potential PET-MAD-S 1.6 quenched them from the melt at a median rate of about 60 K/ps, with springs to keep hot anions from pairing. r²SCAN, in an earlier build of our DFT code, then aged each by keeping whichever of over 100 local disturbances lowered it, and r²SCAN+rVV10 relaxed it to zero stress. This record uses 2 of them.", "check_against_measurements": "We found no measured energy of solution or charge level to check these against. Ten ions' bonds in silica, two silicate glasses and As₂Se₃ were a mean of 3.7% from those in X-ray absorption, and mostly too long, which missed our mark of 3%. The measured ions have compensating charges nearby, which these lack, and six are in a glass of another composition.", "known_errors": "Cells scatter by a median 0.14 eV, and in 10 trials another seed's first search moved the stablest energy by a mean of 0.15 eV (each about 6% of a typical one), and at worst by 0.65 eV. In cells four times as large, 9 energies at charge +1 moved by a mean of 0.02 eV (about 1%), 16 at +2 by 0.10 eV (2%), and 10 at higher charges by 0.25 eV (5%), and at worst by 0.53 eV. About a tenth of charged sites have a potential that is centred away from the guest, and can be further off. VASP's r²SCAN, at the same structures, differed from 21 energies of solution by a mean of 0.04 eV (1.5%). A search twice as hard found a site over 0.1 eV lower for 16 of 81 charges, and ended that much higher for 3. Real films have rarer and deeper sites, and other defects, than a few small cells do, and their density may differ.", "film_alone": {"atoms_in_a_cell": {"Ge": 36, "O": 72}, "density_g_per_cm3": 3.45, "r²SCAN_permittivity_at_Γ_as_a_median_of_three_cells": {"static": 5.12, "optical": 2.5}, "gap_at_Γ_eV": {"r²SCAN": 4.08, "r²SCAN+rVV10": 4.04, "PBEsol": 3.39, "HSE06": 5.33, "DD-PBE0": 7.73}}, "definitions": "An energy of solution is that of moving one atom from its own crystal (bcc Na, relaxed in each semilocal method on a dense mesh), or from the vacuum, to the lowest site found in a cell. Any electrons go to or from the middle of that method's gap. A real contact sets another Fermi level, and each eV higher adds the charge × 1 eV, so a negative energy needn't mean that the metal dissolves. A charge is the whole cell's, and needn't be the guest's oxidation state. Its images are corrected by Kumagai and Oba's scheme. Charges from 0 to +1 were tried. A learned potential relaxed over 100 starts in a cell, in its voids and its bonds, and at each charge r²SCAN relaxed the lowest few and some others. The guest replaces no atom, so a slow reaction with the film could end lower. A charge has values only if r²SCAN leaves no loose electron, hole or spin in the film in at least half of the cells, though the film's own bonds may take up or give a pair of electrons. A level under 0 or over the gap lies in a band. Two of the film's atoms count as bonded up to 0.33 Å over their covalent radii's sum, unless both are Si, Ge, B or P and they share two or more N, O or C neighbours. A bond is listed as broken or made only if their distance also changes by over 0.5 Å, and a metal's contacts with metals, Si or Ge aren't listed.", "stablest_charge_at_mid-gap": {"r²SCAN": "+1", "r²SCAN+rVV10": "+1", "PBEsol": "+1", "HSE06": "+1", "DD-PBE0": "+1"}, "its_mean_energy_of_solution_eV": {"from_its_crystal": {"r²SCAN+rVV10": -3.48, "PBEsol": -3.21}, "from_the_free_atom": {"r²SCAN+rVV10": -4.61, "PBEsol": -4.36, "HSE06": -4.47, "DD-PBE0": -4.71}}, "references'_moments_μB": {"the_free_atom": 1.0}, "methods_agree_on": {"the_sign_from_its_crystal": true, "the_sign_from_the_free_atom": true}, "by_charge": {"+1": {"mean_from_its_crystal_eV": {"r²SCAN+rVV10": -3.48, "PBEsol": -3.21}, "mean_from_the_free_atom_eV": {"r²SCAN+rVV10": -4.61, "PBEsol": -4.36, "HSE06": -4.47, "DD-PBE0": -4.71}, "r²SCAN_lowest_sites": {"cell 1": {"charge_correction_in_that_eV": 0.29, "film's_bonds_changed": {"made": {"Ge–O": 1}}, "neighbours_Å": "O 2.34, O 2.39, O 2.40, O 2.51, O 2.54", "guest's_Bader_charge_e": 0.91, "cell's_moment_μB": 0, "atoms_within_3.6_Å_of_the_guest_xyz": "O -1.15 -0.89 1.83; O 0.51 2.05 -1.12; O -1.72 -1.56 -0.61; O 1.83 -0.65 -1.59; O 1.66 1.38 1.33; Ge 1.92 2.39 -0.10; Ge -1.85 -2.35 1.00; O -0.44 0.67 -3.25; Ge 1.60 -2.37 -1.98; O 1.57 -3.08 -0.38; Ge -0.18 2.33 -2.73"}, "cell 2": {"charge_correction_in_that_eV": 0.32, "film's_bonds_changed": "none", "neighbours_Å": "O 2.33, O 2.36, O 2.46, O 2.52, O 2.54", "guest's_Bader_charge_e": 0.91, "cell's_moment_μB": 0, "atoms_within_3.6_Å_of_the_guest_xyz": "O -1.09 0.93 1.84; O -1.46 1.45 -1.17; O 1.55 -0.01 -1.90; O 1.66 1.89 0.04; O -0.05 -1.47 2.07; Ge 2.46 1.43 -1.46; Ge -0.95 -0.32 3.08; O -0.90 -0.25 -3.32; O 2.51 -2.15 0.99; Ge 1.10 -2.79 1.82; Ge 0.83 -0.49 -3.44; Ge -1.66 1.25 -2.92"}}}}, "charges_with_no_value": {"0": "In r²SCAN an electron lies in the film, away from the guest, in most or all of the cells."}, "run_times": ["the guest's starting places, by geometry alone, 2 runs: 11 s each on 4 vCPUs (AMD EPYC).", "relaxations with a learned potential, and not DFT, 8 runs (109 atoms): 4 to 28 s each on one shared H100.", "relaxations at each charge, in r²SCAN at the searches' cutoff, in our DFT code, 2 runs (109 atoms): 707 to 920 s each on 8 vCPUs (AMD EPYC).", "single points in r²SCAN, then r²SCAN+rVV10, then PBEsol, with the search for lower states, in our DFT code, 4 runs (108 to 109 atoms): 54 to 121 s each on 8 vCPUs (AMD EPYC).", "single points in HSE06, then DD-PBE0, with the search for lower states, in our DFT code, 4 runs (108 to 109 atoms): 15 to 24 s each on one H200.", "relaxations of the film with the guest taken out, in r²SCAN at the searches' cutoff, in our DFT code, 2 runs (108 atoms): 65 to 99 s each on 4 vCPUs (AMD EPYC).", "the free atom in r²SCAN, in our DFT code (1 atoms): 24 s on 8 vCPUs (AMD EPYC).", "the free atom in r²SCAN+rVV10, in our DFT code (1 atoms): 30 s on 8 vCPUs (AMD EPYC).", "the free atom in PBEsol, in our DFT code (1 atoms): 10 s on 8 vCPUs (AMD EPYC).", "the free atom in HSE06, in our DFT code (1 atoms): 23 s on 8 vCPUs (AMD EPYC).", "the free atom in DD-PBE0, in our DFT code (1 atoms): 48 s on 8 vCPUs (AMD EPYC).", "the guest's own crystal, relaxed in r²SCAN, in our DFT code (1 atoms): 10 s on 8 vCPUs (AMD EPYC).", "the guest's own crystal, relaxed in r²SCAN+rVV10, in our DFT code (1 atoms): 10 s on 8 vCPUs (AMD EPYC).", "the guest's own crystal, relaxed in PBEsol, in our DFT code (1 atoms): 8 s on 8 vCPUs (AMD EPYC)."]}